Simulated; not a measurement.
{"title": "A matched pair for the selective deposition of Mo: Mo(CO)₆, with iPrOH as the inhibitor, on TiN(100) and on SiO₂", "precursor": "Mo(CO)₆ [hexacarbonylmolybdenum]", "inhibitor": "iPrOH [isopropanol]", "co-reactant": "H₂ [hydrogen]", "series": ["Selective deposition: each precursor, after iPrOH [isopropanol], on two surfaces. The first is bare TiN(100), and the second is amorphous SiO₂ with 4.1 OH per nm²", "Selective deposition: Mo(CO)₆ [hexacarbonylmolybdenum], after each inhibitor, on two surfaces. The first is bare TiN(100), and the second is amorphous SiO₂ with 4.1 OH per nm²"], "method": "Plane-wave PAW DFT, on periodic slabs. Learned potentials quenched any glass and proposed the poses and paths, and r²SCAN+rVV10 refined the lowest, so it gives the structures, bond lengths and charges. The other functionals' energies are single points on those structures, with hybrids only where the slab has a gap. A lower pose or path may exist, and only a few sorts of first reaction were searched. On a layer those were up to three sorts at what is left of the surface, and one attack on the inhibitor.", "known_errors": "Such calculations failed our test of whether they predict a measured selectivity. A kinetic rule, which we fixed beforehand, turned their energies into a call of growth on one surface, on the other, or with no selectivity. It was right for 22 of 50 published cases (44%), where always saying “no selectivity” is right for 25. Of the 25 selective cases it got 6 and had 3 backwards, and it called 9 of the other 25 selective. Where all the functionals agreed it was right for 19 of 38. On 24 further cases it got 11, as does that same guess. This tests the slabs, the energies and that rule together, and says nothing of any one energy's accuracy. The simpler comparisons of rates that are given here weren't tested themselves, and neither they nor the methods' agreement should be read as a forecast of whether or where a film grows. Each surface is one small, ideal patch, which is taken to stay as it is. A rate is that of the most reactive site that was found, however scarce, so a face with few such sites can seem as reactive as one with many. Steps, grain boundaries, dirt, later reactions, the precursor's decomposition in the gas and the growth of nuclei are left out, so a ratio of first steps' rates isn't a film's selectivity. This method's transition states missed our check against measurements: r²SCAN+rVV10 put 18 of 19, mostly of small molecules on silicon and metals, lower against the gas than experiments do, and was off by 0.38 eV on average (76% of their mean size, or 3.7 decades in a rate at 250 °C), and rev-vdW-DF2 by 0.30 eV (59%). A second check judged r²SCAN+rVV10's mean errors by pass marks that we fixed beforehand. Its measurements are mostly of small molecules, and its desorptions mostly of weakly bound ones, near 200 K. The 55 free-energy barriers to desorption from metals were 22% off, mostly too high, which passes, but is no better than guessing one value for all (rev-vdW-DF2 was 30% off, mostly too low, and misses). Without Au and Ag r²SCAN+rVV10's error is 32%, which would miss. The 31 on bare oxides and graphite were 18% off, which passes (rev-vdW-DF2 was 29% off, and misses). The 20 prefactors of desorption were 1.5 decades off, mostly too high, which only just passes, but is no better than guessing one value for all. The 16 free-energy barriers to a first reaction on metals were 26% off, mostly too low, which misses (rev-vdW-DF2 was 26% off, mostly too low, and misses). The 14 free-energy barriers to a layer's decomposition on metals were 51% off, mostly too high, which misses, and is no better than guessing one value for all (rev-vdW-DF2 was 50% off, and misses). The worst was four times too high, in a perfect layer that left its fragments no free site, and 3 more layers gave no value. The 10 chances that a precursor reacts at a collision were 4.2 decades off, too high in 8, which misses, and is no better than guessing one value for all (rev-vdW-DF2 was 4.0 decades off, too high in 8, and misses). About half of those references are our estimates from the dose that saturates a face, whereas the calculation is for its best site. The 12 chances that H₂ or CH₄ reacts at a collision with a metal were 1.6 decades off, too high in 12, which passes (rev-vdW-DF2 was 1.0 decades off, too high in 10, and passes). The 43 full layers' densities were 27% off, which misses. On metals the outcome was right for 42 of 43 molecules that react on heating, and 18 of 27 that leave whole, which misses. Another 5 of its slowest cases hadn't ended. No rate was checked for a precursor of Mo, Ru or Hf, on a native oxide, or for any precursor on a layer. The SiO₂ slab isn't in its lowest form. The values here count from the slab as it was prepared, unless they say otherwise.", "definitions": "Energies are electronic ones, in eV, with no zero-point term. A binding energy, a top and a reaction energy count from the surface and the molecule apart, and are negative where they lie lower. A reaction's top is its highest saddle, or what stands in for one, and its products may lie higher still. Its barrier is that top above the whole molecule's bound state, as it's given. No barrier was searched between that state and the gas or a path's start, so the desorption barrier is taken as the binding's size. A reaction's values are those of the site where its path was followed, and its product may lie lower at another. A table of the fastest reaction's rates takes each method's own fastest at each temperature. But on a layer each reaction's way in from the gas was followed too, and gives the top where it's the harder step. A layer's loss counts from the intact layer, with any co-reactant apart. It's that of one of the better-held molecules, so a weaker one may go sooner, and the last ones later. A method that has no value for it is given r²SCAN+rVV10's in the fates. Those and the uptakes are a freshly dosed layer's, before any co-reactant. A star marks what is bound to the surface, and ·H a molecule or ligand that has taken up a hydrogen.", "rates": {"about": "Rates are by transition-state theory, from each named method's energies on r²SCAN+rVV10's structures, with a value for each temperature. The spread is the range of the methods' logarithms. rev-vdW-DF2 and optB88-vdW are close kin, so their agreement shows little. Gases are ideal, with their translation, rigid rotation, symmetry number and spin. Calculated vibrations are r²SCAN+rVV10's harmonic ones, of the whole molecule and of the surface's light atoms that it engages. A small imaginary one counts as real, and any under 50 cm⁻¹ is raised to that. Estimated vibrations come from a rule of ours, which turns a gas's rigid motions into soft vibrations and is fitted to calculated ones, so their prefactors are only typical ones. On 919 calculated states, most of them outside that fit, it misses the free energy's thermal part by 12% on average (about 13-fold in a rate at 280 °C), and by far more with bulky ligands, so it's shifted to match a like calculated state where there is one. For a bulky precursor that is bonded or reacting on an insulator's layer, that shift instead comes from fits of ours to how tightly its structure is held, made on about 4,000 calculated states. With each face left out in turn, they miss those states' thermal part by 5% on average (about threefold in a rate at 250 °C). They're less sure in the most crowded states, and at a top that is no saddle. On a conductor's layer the same fits are used, and are less sure, since they were made on insulators. They're corrected there by half of their mean miss on the clean face, for that precursor or else for others. Every site is taken to cover 0.2 nm², to match the calculated one, to ignore its neighbours and to trap each molecule that strikes it while it's empty. Desorption follows from that by detailed balance. “At once” marks a constant over kT/h, about 10¹³ s⁻¹, where this theory fails and no spread is given. A reaction's rate is how fast an unreacted site is converted for good, if that were its only reaction. A product can fall back until its by-product leaves, or until a further step uses it up, which is assumed to take a second. Only the time that a site spends unreacted is counted, so a rate can exceed that step's. A layer's group that leaves as a molecule counts as lost only once it's in the gas. An H atom that splits off an arriving molecule on a metal is assumed not to return. The rate includes the wait for a molecule, so it can't exceed the collisions, and methods that all reach that limit may still differ on the barrier. Tunnelling, other conformers and a weakly bound molecule's free gliding are left out, so the spread isn't the whole error. These are single steps on an ideal face, and not rates of growth.", "celsius": [150, 250, 350], "pressures_Pa": {"precursor": 10, "inhibitor": 100, "co-reactant": 100}}, "surfaces": {"TiN(100)": {"is": "bare TiN(100)", "work_function_eV": {"r²SCAN+rVV10": 2.79}}, "SiO₂": {"is": "amorphous SiO₂ with 4.1 OH per nm²", "note": "This is one patch of 1.5 nm² of one glass, whose sites differ from each other and from other patches'. It has strained small rings, and hollows about 5 Å deep.", "slab's_band_edges_from_the_vacuum_eV": {"r²SCAN+rVV10": {"highest_filled": -8.15, "lowest_empty": -1.93}, "HSE06-D3(BJ)": {"highest_filled": -9.09, "lowest_empty": -1.75}}}}, "precursor_on_the_clean_surfaces": {"TiN(100)": {"whole_molecule": {"held_by": "2 bonds between its C and the face's Ti and 4 bonds between its O and the face's Ti", "shortest_distances_Å": {"its C to the face's Ti": 2.12, "its O to the face's Ti": 2.11}, "its_most_stretched_bond": "Mo–C, by 9%", "bader_charge_of_the_bound_molecule_e": -1.31, "binding_energy_eV": {"r²SCAN+rVV10": -1.66, "rev-vdW-DF2": -1.1, "optB88-vdW": -1.33, "spread": "0.56 eV (34%)"}, "vibrations": "calculated", "desorption": {"log10_prefactor_per_second_at_250_C": 19.5, "log10_rate_constant_per_second": {"r²SCAN+rVV10": [0.3, 4.0, 6.5], "rev-vdW-DF2": [7.0, 9.4, 11.0], "optB88-vdW": [4.2, 7.2, 9.1], "spread": [6.7, 4.5]}}}, "fastest_reaction_by_r²SCAN+rVV10_at_250_C": {"equation": "Mo(CO)₆ → Mo(CO)₅* + CO* (one of its paths)", "doubts": ["Some of these results are doubtful; see the notes after them."], "sort": "scission of its Mo–CO bond", "lengths_at_its_top_Å": {"Mo–C, parting": 2.5}, "bader_charge_of_the_gas's_atoms_at_its_end_e": -1.59, "vibrations": "calculated", "log10_prefactor_per_second_at_250_C": 13.7, "notes_on_the_results": {"doubts": ["Its saddle is DFT's version of a proposed path's top, and wasn't joined to the reactants and the product, so a higher one may lie on the way.", "Its reaction energy is that of a lower form of the product, to which no way was calculated."]}}, "other_reactions": [{"equation": "Mo(CO)₆ → MoC₆O₆*, with new covalent bonds", "no_result": "DFT followed it, but its top, its product or its rate was unsound, so its values are left out. As calculated it wasn't clearly faster than those that are given, though it might be."}, {"equation": "Mo(CO)₆ → Mo(CO)₅* + CO* (one of its paths)", "doubts": ["Some of these results are doubtful; see the notes after them."], "notes_on_the_results": {"doubts": ["Its saddle is very loose, or another motion's.", "Its reaction energy is that of a lower form of the product, to which no way was calculated."]}}]}, "SiO₂": {"cell": "1.45 nm², 101 atoms before the gas, 1×1 k-points and 540 eV", "whole_molecule": {"held_by": "2 hydrogen bonds between its O and the face's H", "shortest_distances_Å": {"its O to the face's H": 1.9}, "bader_charge_of_the_bound_molecule_e": 0.0, "binding_energy_eV": {"r²SCAN+rVV10": -0.76, "rev-vdW-DF2": -0.64, "optB88-vdW": -0.95, "HSE06-D3(BJ)": -0.89, "ωB97M-V": -0.78, "spread": "0.31 eV (41%)"}, "vibrations": "calculated", "desorption": {"log10_prefactor_per_second_at_250_C": 17.6, "log10_rate_constant_per_second": {"r²SCAN+rVV10": [9.9, 11.4, 12.3], "rev-vdW-DF2": [11.3, 12.5, "at once"], "optB88-vdW": [7.5, 9.5, 10.8], "HSE06-D3(BJ)": [8.3, 10.1, 11.3], "ωB97M-V": [9.6, 11.1, 12.2], "spread": [3.8, 3.0, null]}}}, "fastest_reaction_by_r²SCAN+rVV10_at_250_C": {"equation": "Mo(CO)₆ → Mo(CO)₅* + CO", "sort": "loss of its CO to the gas", "lengths_at_its_top_Å": {"Mo–C, parting": 3.02, "Mo–O, forming": 2.88}, "reaction_energy_with_the_by_product_in_the_gas_eV": {"r²SCAN+rVV10": 0.25, "rev-vdW-DF2": 0.41, "optB88-vdW": 0.06, "HSE06-D3(BJ)": 0.16, "ωB97M-V": 0.05, "spread": "0.36 eV (144%)"}, "desorption_barrier_of_the_by_product_eV": {"r²SCAN+rVV10": 0.11, "rev-vdW-DF2": 0.09, "optB88-vdW": 0.14, "HSE06-D3(BJ)": 0.12, "ωB97M-V": 0.11, "spread": "0.05 eV (45%)"}, "vibrations": "calculated", "log10_prefactor_per_second_at_250_C": 13.3}}}, "inhibitor_on_the_clean_surfaces": {"TiN(100)": {"doubts": ["Some of these results are doubtful; see the notes after them."], "whole_molecule": {"held_by": "1 bond between its O and the face's Ti and 1 hydrogen bond between its H and the face's N", "shortest_distances_Å": {"its O to the face's Ti": 2.26, "its H to the face's N": 2.25}, "bader_charge_of_the_bound_molecule_e": -0.03, "binding_energy_eV": {"r²SCAN+rVV10": -0.95, "rev-vdW-DF2": -0.82, "optB88-vdW": -0.92, "spread": "0.13 eV (14%)"}, "vibrations": "calculated", "desorption": {"log10_prefactor_per_second_at_250_C": 16.8, "log10_rate_constant_per_second": {"r²SCAN+rVV10": [6.8, 8.7, 10.0], "rev-vdW-DF2": [8.3, 9.9, 11.0], "optB88-vdW": [7.1, 8.9, 10.2], "spread": [1.5, 1.2, 1.0]}}}, "fastest_reaction_by_r²SCAN+rVV10_at_250_C": {"equation": "iPrOH → OiPr* + H*, by O–H scission, with the H going to the face's N", "doubts": ["Some of these results are doubtful; see the notes after them."], "sort": "scission of its O–H bond at the face's N", "lengths_at_its_top_Å": {"O–H, parting": 1.27, "H–N, forming": 1.26}, "bader_charge_of_the_gas's_atoms_at_its_end_e": -0.27, "vibrations": "calculated", "log10_prefactor_per_second_at_250_C": 12.8, "notes_on_the_results": {"doubts": ["By r²SCAN+rVV10 at 250 °C its H could return within a second, so its rate holds only if that H is carried off."]}}, "other_reactions": [{"equation": "iPrOH → C₃H₇O* + H*, by C–H scission, with the H going to the face's N", "notes_on_the_results": {"doubts": ["At 250 °C its product mostly falls back."]}}, {"equation": "iPrOH → C₃H₇O* + H*, by C–H scission, on the face's metal atoms", "doubts": ["Some of these results are doubtful; see the notes after them."], "notes_on_the_results": {"doubts": ["Its reaction energy is that of a lower form of the product, to which no way was calculated."]}}], "notes_on_the_results": {"doubts": ["The program warned of the electronic state or energy of the bound molecule (density in vacuum)."]}}, "SiO₂": {"cell": "1.45 nm², 101 atoms before the gas, 1×1 k-points and 540 eV", "whole_molecule": {"held_by": "1 hydrogen bond between its O and the face's H and 1 hydrogen bond between its H and the face's O", "shortest_distances_Å": {"its O to the face's H": 1.59, "its H to the face's O": 1.89}, "bader_charge_of_the_bound_molecule_e": 0.05, "binding_energy_eV": {"r²SCAN+rVV10": -1.09, "rev-vdW-DF2": -1.05, "optB88-vdW": -1.22, "HSE06-D3(BJ)": -1.11, "ωB97M-V": -1.06, "spread": "0.17 eV (16%)"}, "vibrations": "calculated", "desorption": {"log10_prefactor_per_second_at_250_C": 17.3, "log10_rate_constant_per_second": {"r²SCAN+rVV10": [7.8, 9.3], "rev-vdW-DF2": [5.9, 8.1, 9.6], "optB88-vdW": [3.9, 6.5, 8.2], "HSE06-D3(BJ)": [5.2, 7.5, 9.1], "ωB97M-V": [5.8, 8.0, 9.5]}}}, "fastest_reaction_by_r²SCAN+rVV10_at_250_C": {"equation": "OH* + iPrOH → OiPr* + H₂O", "sort": "condensation of its O–H with the face's O–H group", "lengths_at_its_top_Å": {"O–H, parting": 1.16, "Si–O, forming": 1.79, "H–O, forming": 1.2}, "reaction_energy_with_the_by_product_in_the_gas_eV": {"r²SCAN+rVV10": -0.15, "rev-vdW-DF2": -0.14, "optB88-vdW": -0.22, "HSE06-D3(BJ)": -0.16, "ωB97M-V": -0.19, "spread": "0.08 eV (53%)"}, "desorption_barrier_of_the_by_product_eV": "The products lie under 0.1 eV higher apart than where the path ended, which may be a strained state.", "vibrations": "calculated", "log10_prefactor_per_second_at_250_C": 11.5}, "other_reactions": [{"equation": "iPrOH → OiPr* + H*, by O–H scission, opening one of the face's Si–O bonds", "doubts": ["Some of these results are doubtful; see the notes after them."], "notes_on_the_results": {"doubts": ["At 250 °C its product mostly falls back.", "A stretch of its way has no located saddle, and a higher one may lie there.", "A path with a saddle 0.37 eV lower was passed over, for its poorer product or its other stages."]}}]}}, "inhibitor_layers": {"TiN(100)": {"form": "a layer of C₃H₇O from iPrOH, held by O–Ti bonds (iPrOH → C₃H₇O* + ½ H₂)", "doubts": ["Some of these results are doubtful; see the notes after them."], "molecules_in_the_cell": 9, "molecules_per_nm2": 5.0, "bonds_to_the_face": {"O–Ti": {"for_each_molecule": 1.0, "mean_Å": 1.83}}, "share_of_the_face_hidden_from_above": 0.98, "widest_opening_from_above_Å": 0.6, "widest_opening_with_one_missing_Å": 2.5, "energy_of_adding_the_first_eV": {"r²SCAN+rVV10": -1.5, "rev-vdW-DF2": -1.26, "optB88-vdW": -1.45, "spread": "0.24 eV (16%)"}, "loss_by_heat": {"equation": "C₃H₇O* → C₃H₇* + O*", "doubts": ["Some of these results are doubtful; see the notes after them."], "vibrations": "calculated and estimated", "log10_rate_of_crossing_its_top_per_molecule_per_second": {"r²SCAN+rVV10": [-5.8, -2.1, 0.4], "rev-vdW-DF2": [-6.8, -2.9, -0.2], "optB88-vdW": [-1.8, 0.7]}, "notes_on_the_results": {"doubts": ["By r²SCAN+rVV10 at 250 °C its product mostly falls back, so its rate of crossing is an upper limit on its decomposing by this path.", "In C₃H₇O* → C₃H₇* + O* nothing was followed to the gas. Its products lie where the path ended, which may be far above their lowest places. So the molecule may decompose nearly as fast as it crosses that top."]}}, "loss_by_H₂": {"equation": "C₃H₇O* + H₂ → iPrOH + H*", "note": "In r²SCAN+rVV10 its top is crossed far faster than this, and the rate is set by the escape of what leaves.", "reaction_energy_with_the_by_product_adsorbed_eV": {"r²SCAN+rVV10": 0.64, "rev-vdW-DF2": 0.63, "optB88-vdW": 0.68, "spread": "0.05 eV (8%)"}, "reaction_energy_with_the_by_product_in_the_gas_eV": {"r²SCAN+rVV10": 1.73, "rev-vdW-DF2": 1.49, "optB88-vdW": 1.72, "spread": "0.24 eV (14%)"}, "vibrations": "calculated", "log10_rate_per_molecule_per_second": {"r²SCAN+rVV10": [-12.1, -8.1], "rev-vdW-DF2": [-9.3, -5.8, -3.5], "optB88-vdW": [-12.1, -8.0]}, "notes_on_the_results": {"doubts": ["This is of H₂'s binding. No bound state of the whole molecule was found."]}}, "notes_on_the_results": {"doubts": ["The program warned of the cell with 4 molecules (density in vacuum).", "The program warned of the cell with 5 molecules (density in vacuum).", "The program warned of the cell with 6 molecules (density in vacuum).", "The program warned of the cell with 7 molecules (density in vacuum).", "The program warned of the cell with 8 molecules (density in vacuum).", "The program warned of the cell with 9 molecules (density in vacuum).", "The program warned of the layer with a hole (density in vacuum)."]}}, "SiO₂": {"form": "a layer of C₃H₇O and H from iPrOH, held by O–Si bonds, in which each molecule has opened one of the face's own bonds (iPrOH → C₃H₇O* + H*)", "doubts": ["Some of these results are doubtful; see the notes after them."], "molecules_in_the_cell": 2, "molecules_per_nm2": 1.4, "height_Å": 3.8, "bonds_to_the_face": {"O–Si": {"for_each_molecule": 1.0, "mean_Å": 1.61}}, "hydrogen_bonds": {"the face's O–H to its O": {"for_each_molecule": 0.5, "mean_Å": 1.75}}, "share_of_the_face_hidden_from_above": 0.33, "widest_opening_from_above_Å": 7.3, "widest_opening_with_one_missing_Å": 10.6, "face's_protons_left_in_the_cell": {"O–H": 8}, "energy_of_adding_the_first_eV": {"r²SCAN+rVV10": -1.43, "rev-vdW-DF2": -1.35, "optB88-vdW": -1.52, "HSE06-D3(BJ)": -1.41, "ωB97M-V": -1.42, "spread": "0.17 eV (12%)"}, "notes_on_the_results": {"doubts": ["By r²SCAN+rVV10 this form wouldn't be taken up in 100 s at 100 Pa and then stay for a second, between 100 and 300 °C, so the layer may not form.", "The layer that we call full hides 33% of the face, not counting the face's own groups, and has an opening 7.3 Å wide. One more molecule can be added, and only our criterion on its energy stops the layer there.", "Its first molecule's energy is -1.43 eV in r²SCAN+rVV10, where the separate calculation of its reactions on the clean face gave -0.89, at another site or in another pose or cell.", "The layer with a hole lies 0.8 eV above the best packing of as many molecules, and one of its face's atoms is 3.2 Å from its place on the clean face. So the hole may be more reactive than a site that was never filled."]}}}, "precursor_on_a_full_layer": {"TiN(100)": {"note": "These take the layer as given, though r²SCAN+rVV10 doesn't show it to stay at 350 °C.", "cell": "1.78 nm², with 259 atoms in the slab and its layer, 2×2 k-points and a cutoff of 540 eV", "not_searched": ["The clean face's reaction Mo(CO)₆ → MoC₆O₆*, with new covalent bonds wasn't searched here."], "whole_molecule": {"held_by": "no bond or hydrogen bond, going by distances", "shortest_distances_Å": {"its O to an inhibitor's H": 2.62}, "height_of_its_Mo_above_the_undisturbed_layer's_highest_heavy_atom_Å": 3.8, "bader_charge_of_the_bound_molecule_e": -0.05, "binding_energy_eV": {"r²SCAN+rVV10": -0.38, "rev-vdW-DF2": -0.32, "optB88-vdW": -0.53, "spread": "0.21 eV (55%)"}, "vibrations": "estimated", "desorption": {"log10_rate_constant_per_second": {"r²SCAN+rVV10": ["at once", "at once", "at once"], "rev-vdW-DF2": ["at once", "at once", "at once"], "optB88-vdW": [11.4, 12.4, 13.0]}}}}, "SiO₂": "It wasn't calculated, since this layer isn't shown to stay at any of these temperatures, by any of the methods."}, "precursor_on_a_layer_with_one_molecule_missing": {"SiO₂": "It wasn't calculated, since this layer isn't shown to stay at any of these temperatures, by any of the methods."}, "run_times": {"about": "Measured hours of all the calculations that this pair draws on, most of which other records share. A card is a GPU.", "programs": ["dft", "dft", "PET-MAD-S 1.6.0", "dft-python", "simple-dftd3 1.7"], "r²SCAN+rVV10": {"core_hours": 3170.72}, "rev-vdW-DF2": {"core_hours": 183.22}, "optB88-vdW": {"core_hours": 256.89}, "HSE06-D3(BJ)": {"core_hours": 6.89, "card_hours": 0.07}, "ωB97M-V": {"core_hours": 9.97, "card_hours": 0.14}, "searches, and other runs": {"core_hours": 928.75, "card_hours": 0.24}}}